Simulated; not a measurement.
{"formula": "YNbGe", "space_group": "I4/mmm", "property": "Bader charges", "method": {"name": "r²SCAN, with Bader's analysis of the density", "program": "our DFT code", "known_error": "In our tests on over 100 crystals, our DFT code's and VASP's mean charges of an element differed by 0.01 e in the median, and by about 0.3 e at most, in perchlorates, where our DFT code's match a calculation with all the electrons."}, "notes": ["A Bader charge is not an oxidation state: in a salt it's usually smaller, and in an alloy it also counts how the atoms share the space.", "Our own script averages the atoms' charges, and gives any maximum of the density on a bond between two like atoms of a non-metal or metalloid to those atoms.", "Electrons between the atoms, as in an electride, count as an atom's unless the density has a maximum there.", "The remaining notes are on the crystal's structure and ground state.", "r²SCAN can give a metal moments that are too large, or that the real one lacks, and can choose the wrong order."], "values": {"mean_charges_e": {"Y": 1.51, "Nb": 0.38, "Ge": -1.89}, "mean_basin_volumes_Å3": {"Y": 17.1, "Nb": 18.3, "Ge": 27.9}}, "structure": {"cell": {"a": 3.996, "c": 15.864}, "sites": [["Y", "4e", 0, 0, 0.1761], ["Nb", "4c", 0, 0.5, 0], ["Ge", "4e", 0, 0, 0.376]], "relaxed_in": "r²SCAN", "starting_structure": "a calculated one from the Alexandria database"}, "ground_state": {"method": "r²SCAN", "program": "our DFT code", "energy_above_hull_meV_per_atom": 31, "magnetic_order": "antiferromagnetic"}, "notes_on_the_results": {"notes": ["The remaining notes are on the crystal's structure and ground state.", "The crystal lies 31 meV per atom above another structure of this formula, one from OQMD in space group P4/nmm."]}, "run_times": {"this_property": ["Our DFT code, r²SCAN single point with Bader charges (12 atoms, 392 k-points, spin-polarised): 23 s on 16 vCPUs (AMD EPYC)."]}}